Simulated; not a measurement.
{"material": "amorphous La₀.₅Y₀.₅O₀.₉₁N₀.₃₉ on GaN", "family": "amorphous insulators on GaN and silicon carbide", "design": {"channel": "GaN", "host": "La", "guest": "Y", "share": 0.5, "nitrogen": 0.3}, "what": "one cell of amorphous La₀.₅Y₀.₅O₀.₉₁N₀.₃₉", "formula": "La21Y21N16O39", "method": "Quenched from the melt with the learned potential PET-MAD, which also gave the vibrations, and relaxed with its cell in r²SCAN (our DFT code). The gap with vibrations is from one snapshot, so its difference from the gap at rest is noisy. A gap is at Γ. It passes over one filled level for every 20 anions, and up to as many empty ones that are spread over fewer than ten atoms. The optical permittivity is from r²SCAN in VASP.", "check_against_measurements": {"summary": "Barriers for holes were compared with 18 photoemission values from three groups, mostly of simple oxides on GaN. A change of insulator within one group's values was 0.63 eV off, against 1.03 eV for predicting no change, but among the metal oxides alone it was hardly better than predicting no change. Barriers for electrons failed the same check (1.6 eV off, no better than no change), and oxynitrides, the interface's own dipole and the other properties are unchecked.", "properties": {"barrier for holes": {"bar": "missed, with an error in a change of 0.63 eV, where 0.5 was allowed and predicting no change gives 1.03", "least_change_taken_as_resolved": "0.65 eV"}}, "failed": {"barrier for electrons": "an error in a change of 1.63 eV, against a bar of 0.50 and 1.60 for predicting no change"}}, "known_limit": "Against 12 measured cases on GaN and SiC, ten of this method's conduction edges were within about 0.8 eV, as often high as low. MgO's was about 3 eV too low, and that of an oxide of Al and Ti 1.5 eV too high. So a change in the barrier for electrons between insulators was no better than predicting none.", "caveats": ["By our own rule, a cell is partly crystallised if its cations' strongest Bragg peak is over half a perfect crystal's. Glassy ones have 0.15 to 0.4 of it, and some lie between.", "The hybrid's gaps of these glasses can miss those of real films by about 2 eV either way. Silica's is 9.9 eV against a measured 8.9 (Afanas'ev and Stesmans, 2000), and MgO's barriers on GaN are 2.3 eV for holes and 0.1 for electrons, against a measured 1.2 and 2.8 (Supardan and colleagues, 2019)."], "quench_ps": 13.8, "partly_crystallised": false, "density_g_cm3": 5.591, "optical_permittivity_zz": 4.918, "gap_ev": {"r2scan": 2.466, "hse06": 3.184, "dielectric_dependent_pbe0": 3.571, "dielectric_dependent_pbe0_with_vibrations": 3.374}, "cations": {"La": {"anions_around": 5.571, "median_bond_angstrom": 2.466}, "Y": {"anions_around": 5.714, "median_bond_angstrom": 2.311}}, "largest_force_left_ev_angstrom": 0.024, "structure_from_learned_potential": {"lattice_angstrom": [[11.887, 0.0, 0.0], [0.0, 11.887, 0.0], [0.0, 0.0, 11.887]], "sites_fractional": [["O", 0.8227, 0.3541, 0.6725], ["Y", 0.351, 0.6029, 0.9207], ["N", 0.949, 0.5164, 0.219], ["O", 0.5504, 0.944, 0.7634], ["La", 0.0739, 0.1771, 0.2932], ["Y", 0.6669, 0.2924, 0.5787], ["N", 0.6283, 0.4411, 0.8882], ["Y", 0.4518, 0.9114, 0.3405], ["O", 0.1214, 0.0318, 0.9395], ["O", 0.4302, 0.8707, 0.5312], ["La", 0.0482, 0.4413, 0.8366], ["O", 0.8361, 0.835, 0.2277], ["Y", 0.3649, 0.6883, 0.4809], ["O", 0.9816, 0.0863, 0.4546], ["N", 0.4421, 0.2933, 0.0454], ["La", 0.5679, 0.4754, 0.0772], ["La", 0.8641, 0.9287, 0.5208], ["La", 0.8826, 0.6683, 0.3346], ["N", 0.5179, 0.6911, 0.3051], ["La", 0.2487, 0.9456, 0.0655], ["O", 0.4531, 0.7207, 0.7904], ["O", 0.1627, 0.2795, 0.9189], ["Y", 0.5582, 0.5648, 0.7503], ["La", 0.8273, 0.5521, 0.6152], ["N", 0.1678, 0.7287, 0.1466], ["O", 0.9371, 0.5923, 0.9171], ["O", 0.0872, 0.6373, 0.3893], ["O", 0.2832, 0.7827, 0.9241], ["N", 0.7262, 0.376, 0.1746], ["Y", 0.4897, 0.8532, 0.9315], ["Y", 0.2404, 0.1291, 0.8199], ["N", 0.4426, 0.8873, 0.1399], ["La", 0.6419, 0.7758, 0.1618], ["N", 0.8225, 0.933, 0.7095], ["N", 0.9008, 0.3357, 0.9561], ["N", 0.678, 0.8901, 0.9819], ["O", 0.2248, 0.1878, 0.4375], ["O", 0.7097, 0.6699, 0.7267], ["O", 0.1592, 0.0092, 0.2336], ["Y", 0.8457, 0.9603, 0.0855], ["La", 0.661, 0.1117, 0.3531], ["La", 0.5718, 0.5343, 0.4118], ["La", 0.0864, 0.7219, 0.9599], ["N", 0.0309, 0.5248, 0.6459], ["O", 0.5756, 0.4411, 0.6149], ["N", 0.3809, 0.2232, 0.7309], ["Y", 0.4971, 0.292, 0.8669], ["O", 0.0104, 0.3362, 0.4179], ["La", 0.5095, 0.0939, 0.0893], ["Y", 0.2732, 0.3615, 0.0478], ["N", 0.3403, 0.4726, 0.4606], ["O", 0.7276, 0.6298, 0.066], ["O", 0.9356, 0.8487, 0.9629], ["O", 0.6435, 0.1834, 0.7214], ["O", 0.8689, 0.0776, 0.9241], ["O", 0.0662, 0.8725, 0.503], ["O", 0.7808, 0.2436, 0.445], ["Y", 0.3728, 0.707, 0.1764], ["La", 0.1391, 0.541, 0.2114], ["O", 0.3035, 0.7986, 0.3412], ["O", 0.5285, 0.6511, 0.5606], ["O", 0.2935, 0.9942, 0.6962], ["La", 0.1198, 0.8353, 0.3099], ["O", 0.2017, 0.3234, 0.2121], ["O", 0.6607, 0.9484, 0.4578], ["Y", 0.853, 0.4943, 0.0615], ["O", 0.3779, 0.0282, 0.9435], ["La", 0.955, 0.2336, 0.5775], ["Y", 0.9867, 0.9677, 0.807], ["O", 0.1773, 0.5315, 0.9491], ["Y", 0.0604, 0.7193, 0.6088], ["O", 0.9395, 0.1419, 0.144], ["O", 0.5035, 0.2434, 0.5025], ["Y", 0.7564, 0.3147, 0.8395], ["Y", 0.0139, 0.1831, 0.9787], ["N", 0.4741, 0.0984, 0.2936], ["La", 0.3664, 0.2625, 0.342], ["N", 0.7715, 0.5262, 0.4256], ["Y", 0.8434, 0.3871, 0.3286], ["O", 0.0975, 0.8134, 0.7647], ["O", 0.6503, 0.1881, 0.9472], ["O", 0.7052, 0.0721, 0.1692], ["O", 0.8826, 0.7278, 0.5297], ["La", 0.4678, 0.0794, 0.6376], ["La", 0.1659, 0.0351, 0.5493], ["Y", 0.2934, 0.8177, 0.7369], ["La", 0.7857, 0.7347, 0.8959], ["O", 0.3498, 0.5265, 0.1034], ["La", 0.6062, 0.8196, 0.6171], ["Y", 0.7053, 0.0292, 0.8316], ["O", 0.3993, 0.4695, 0.7929], ["O", 0.4948, 0.679, 0.0234], ["Y", 0.774, 0.2228, 0.0849], ["La", 0.1358, 0.4736, 0.4881], ["O", 0.2416, 0.6957, 0.6106], ["Y", 0.3994, 0.3775, 0.6191], ["N", 0.0711, 0.1185, 0.7015]]}, "structure_after_r2scan": {"lattice_angstrom": [[12.142, 0.042, -0.107], [0.042, 11.889, 0.152], [-0.107, 0.152, 11.591]], "sites_fractional": [["O", 0.8238, 0.3557, 0.675], ["Y", 0.3433, 0.6049, 0.9231], ["N", 0.95, 0.515, 0.2392], ["O", 0.5698, 0.9558, 0.752], ["La", 0.0822, 0.1677, 0.2923], ["Y", 0.6654, 0.316, 0.5747], ["N", 0.6534, 0.465, 0.8995], ["Y", 0.3665, 0.9763, 0.3324], ["O", 0.1209, 0.0256, 0.9368], ["O", 0.4823, 0.9724, 0.4871], ["La", 0.0402, 0.4338, 0.8394], ["O", 0.9033, 0.8437, 0.2478], ["Y", 0.3157, 0.6533, 0.4822], ["O", 0.991, 0.07, 0.4416], ["N", 0.4337, 0.2877, 0.0413], ["La", 0.5781, 0.5092, 0.0915], ["La", 0.8747, 0.9101, 0.482], ["La", 0.8377, 0.6564, 0.3089], ["N", 0.5413, 0.6487, 0.2521], ["La", 0.2517, 0.9347, 0.0531], ["O", 0.4495, 0.7559, 0.7584], ["O", 0.159, 0.2743, 0.9284], ["Y", 0.5594, 0.5871, 0.7733], ["La", 0.8233, 0.5583, 0.6241], ["N", 0.1671, 0.7176, 0.1483], ["O", 0.9328, 0.5845, 0.922], ["O", 0.1305, 0.6272, 0.4165], ["O", 0.2804, 0.7783, 0.928], ["N", 0.7374, 0.3717, 0.1785], ["Y", 0.5029, 0.859, 0.9124], ["Y", 0.2404, 0.1368, 0.8215], ["N", 0.4412, 0.8829, 0.1513], ["La", 0.6252, 0.8219, 0.1974], ["N", 0.8418, 0.0001, 0.6702], ["N", 0.9009, 0.327, 0.9652], ["N", 0.6795, 0.8926, 0.9884], ["O", 0.2595, 0.1411, 0.4124], ["O", 0.7021, 0.6927, 0.7218], ["O", 0.1908, 0.9912, 0.2404], ["Y", 0.8505, 0.9528, 0.0882], ["La", 0.6345, 0.0816, 0.3737], ["La", 0.5596, 0.5364, 0.4156], ["La", 0.0756, 0.7134, 0.9588], ["N", 0.0262, 0.5185, 0.6489], ["O", 0.5713, 0.4597, 0.634], ["N", 0.3751, 0.2418, 0.7425], ["Y", 0.502, 0.3122, 0.8733], ["O", 0.0009, 0.305, 0.4219], ["La", 0.5118, 0.1005, 0.0798], ["Y", 0.2731, 0.3665, 0.0439], ["N", 0.3217, 0.4598, 0.4628], ["O", 0.7505, 0.6407, 0.1078], ["O", 0.9259, 0.8394, 0.9582], ["O", 0.6422, 0.2022, 0.7235], ["O", 0.8726, 0.0676, 0.9259], ["O", 0.0826, 0.8626, 0.5044], ["O", 0.7572, 0.2252, 0.4443], ["Y", 0.3719, 0.7106, 0.1932], ["La", 0.1394, 0.5359, 0.2259], ["O", 0.3096, 0.7909, 0.352], ["O", 0.4949, 0.6706, 0.5301], ["O", 0.2983, 1.0, 0.6915], ["La", 0.1038, 0.8226, 0.3042], ["O", 0.2026, 0.3266, 0.214], ["O", 0.6914, 0.8831, 0.407], ["Y", 0.855, 0.4829, 0.0721], ["O", 0.3808, 0.0177, 0.9336], ["La", 0.9172, 0.1857, 0.5922], ["Y", 0.9853, 0.967, 0.8028], ["O", 0.1759, 0.5256, 0.9475], ["Y", 0.0659, 0.7042, 0.6034], ["O", 0.9457, 0.127, 0.1484], ["O", 0.4997, 0.2667, 0.5071], ["Y", 0.7557, 0.3244, 0.8458], ["Y", 0.012, 0.1751, 0.9791], ["N", 0.4722, 0.12, 0.2737], ["La", 0.3716, 0.2781, 0.3368], ["N", 0.7525, 0.5031, 0.4432], ["Y", 0.8367, 0.3712, 0.3437], ["O", 0.0876, 0.813, 0.7633], ["O", 0.6571, 0.1936, 0.9532], ["O", 0.7056, 0.0566, 0.1856], ["O", 0.8943, 0.7129, 0.5112], ["La", 0.4667, 0.1006, 0.646], ["La", 0.1604, 0.033, 0.5525], ["Y", 0.2801, 0.8251, 0.7452], ["La", 0.7687, 0.7225, 0.9208], ["O", 0.3602, 0.5347, 0.0994], ["La", 0.586, 0.8266, 0.5911], ["Y", 0.7146, 0.0426, 0.8192], ["O", 0.4098, 0.4784, 0.8092], ["O", 0.5201, 0.6684, 0.9621], ["Y", 0.7757, 0.2126, 0.1003], ["La", 0.1146, 0.4396, 0.4994], ["O", 0.2435, 0.6855, 0.6399], ["Y", 0.4015, 0.3927, 0.6288], ["N", 0.0752, 0.1254, 0.7053]]}, "run_times": ["r²SCAN and HSE06 on the channel's crystal in our DFT code (4 atoms): 11 s on 16 vCPUs (Intel Xeon).", "melt, quench and vibrations of the glass with PET-MAD, 6 runs (97 atoms): 1,298 to 1,517 s each on 4 vCPUs (AMD EPYC).", "r²SCAN relaxation of the glass in our DFT code, 6 runs (97 atoms): 218 to 1,048 s each on 16 vCPUs (AMD EPYC, Intel Xeon).", "levels of the glass in our DFT code, once with HSE06 and twice with dielectric-dependent PBE0, 6 runs (97 atoms): 359 to 1,038 s each on 16 vCPUs (Intel Xeon).", "melt and quench of the insulator on the channel with PET-MAD, 10 runs (277 atoms): 1,206 to 1,757 s each on 16 vCPUs (AMD EPYC).", "r²SCAN relaxation of the stack in our DFT code, 10 runs (367 atoms): 575 to 2,028 s each on 16 vCPUs (AMD EPYC, Intel Xeon)."]}